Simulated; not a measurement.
{"formula": "Tb3Tl5", "space_group": "Cmcm", "property": "plasma frequency and Fermi velocity", "method": {"name": "r²SCAN", "program": "Our DFT code and BoltzTraP2 26.3.1", "known_error": "In our tests on 28 metals, its plasma frequencies missed the measured ones by 13% in the median and were mostly too high, most of all in the magnets Fe and FeSn, at 1.7 and 2.6 times the measured."}, "notes": ["BoltzTraP2 interpolated the bands from 1565 irreducible k-points. The sums over the Fermi surface are at 300 K, without spin–orbit coupling. The plasma frequency is Drude's, unscreened. All electrons are taken to have one mean free path λ, which isn't calculated. Correlations that make electrons heavier are left out.", "The remaining notes are on the crystal's structure and ground state.", "Tb is calculated as trivalent, with its 4f electrons held in the core, so their moment and levels are left out. Its PAW file is pslibrary's, regenerated with an added f projector that was set by agreement with VASP.", "The ground state's values with spin–orbit coupling are our DFT code's without it, plus the changes that VASP finds in r²SCAN, since our DFT code can't add it with our PAW files that hold 4f electrons in the core."], "structure": {"cell": {"a": 10.028, "b": 8.118, "c": 10.469}, "sites": [["Tb", "4c", 0, 0.1184, 0.25], ["Tb", "8e", 0.2954, 0, 0], ["Tl", "4c", 0, 0.505, 0.25], ["Tl", "8f", 0, 0.1956, 0.5389], ["Tl", "8g", 0.22, 0.7928, 0.25]], "relaxed_in": "r²SCAN", "starting_structure": "a calculated one from the Materials Project"}, "values": {"plasma_frequency_eV": 3.14, "rms_fermi_velocity_1e5_m_per_s": 4.66, "resistivity_times_mean_free_path_1e-16_ohm_m2": 24.8, "lowest_plasma_frequency_eV": 2.95, "highest_plasma_frequency_eV": 3.27, "resistivity_times_mean_free_path_along_best_axis_1e-16_ohm_m2": 23.5, "resistivity_times_mean_free_path_along_worst_axis_1e-16_ohm_m2": 26.7}, "ground_state": {"method": "r²SCAN", "program": "our DFT code", "energy_above_hull_meV_per_atom": 0, "magnetic_order_without_4f_moments": "none"}, "notes_on_the_results": {"notes": ["The plasma frequency is 3.27 eV along a, 3.19 along c and 2.95 along b, with a root mean square of 3.14. On their own k-mesh, these sums have 0.46 states per eV and atom at the Fermi level.", "The resistivity times λ is 23.5 × 10⁻¹⁶ Ω m² along a, 24.3 along c and 26.7 along b, with a harmonic mean of 24.8."]}, "run_times": {"this_property": ["Our DFT code, r²SCAN single point with band energies, 9 runs (16 atoms, 108 k-points): from 16 s (bands at 42 k-points) to 2.5 min (bands at 1,565 k-points) on 16 vCPUs (AMD EPYC), summing to 7.6 min.", "BoltzTraP2, band interpolation and Boltzmann transport, 5 runs (16 atoms, 9 bands): from 2 s (42 irreducible k-points) to 14 s (1,565 irreducible k-points) on 4 vCPUs (AMD EPYC), summing to 27 s.", "Together these used 2.1 vCPU-hours."]}}